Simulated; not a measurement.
{"film": "amorphous In–Ga oxide (In:Ga = 1:1)", "defect": "one or two trapped holes", "series": "Trapped holes in amorphous In–Ga oxide (In:Ga = 1:1), from site to site", "method": "Plane-wave PAW DFT in our DFT code, at the one k-point (¼, ¼, ¼) and at the film's own fixed lattice. r²SCAN found the structures, with the middle of a smooth cutoff at 330 eV in the searches and then at 540 eV. HSE06, DD-PBE0 and HISS are single points at those structures, at 510 eV. DD-PBE0 has 1/ε∞ = 0.275 of exact exchange, by the film's calculated ε∞, and HISS is a double range-separated hybrid. An even number of electrons was relaxed without spin, and then tested for a lower magnetic state in r²SCAN, but not in the hybrids. \"HSE06, relaxed\" is no single point, but has each structure converged again in HSE06. At each charge DFT relaxed starting structures about the site. Where a first round of those gave a form of the wanted sort, with an even number of electrons, a learned potential proposed more. The lowest form of that sort was taken, which needn't be the lowest in the cell. Where hops were searched, it then settled, step by step, into any lower minimum that it reaches with its charge kept, either over less than 0.2 eV or, if that minimum is no hop away, by a way no higher than its lowest hop. The film wasn't annealed about it. No atom comes or goes, and charge 0 is the perfect film. At +2 two O are bonded, as a peroxide. The first starts lay within about 3.5 Å of the chosen O, and were followed wherever they relaxed to. At +1 one hole is trapped, within 4.2 Å of the chosen O, and may lie on other atoms. A single hole counts as trapped if two atoms have at least 0.45 of its spin in r²SCAN, by Hirshfeld's moments. r²SCAN tends to spread a hole, and to distort the film too little about it. It may find none where a hybrid would, and the hybrids' single points may bind one too weakly. That, or a missed form, would make the correlation energy U too low. So a hole was also relaxed in HSE06 directly, with the metals pushed back from one O near the defect, and the spin set there. It began from r²SCAN's lowest minimum, or from the form with no hole, and r²SCAN's starts may include its result. In \"HSE06, relaxed\", levels and comparisons between sites take the lower of the two forms, unless that hole went over 4.2 Å away. Where it's over 0.1 eV the lower, those comparisons leave out the other methods' values that involve this charge, as a film's means always do. They leave out those values in every method where HSE06's hole didn't stay at the defect, and r²SCAN's lies over 0.2 eV above one that spread or went elsewhere. A formation energy has the Fermi level at the same method's conduction edge and has Kumagai and Oba's correction for a charge's images. A level (q/q′) is the Fermi level at which those charges' lowest forms tie. Unless they say otherwise, levels are counted from the same method's conduction edge in the perfect cell, with its atoms at rest, so a positive one is in the band. The valence edge is that cell's highest filled level, and a level under it means that the holes would rather be in the band. Two charges' forms may lie at different places, and what is calculated from both then includes the energy of that move. The edges are from a 2×2×2 mesh through Γ. Electrons that spread over more than a quarter of the atoms are the band's, and give no value. Atoms' charges and spins, lengths and harmonic wavenumbers are r²SCAN's, the last with all but the defect's own atoms held. A free energy adds the ideal gases, those atoms' modes and an O₂'s spin states, less the chosen O's three modes for each O of the film that those atoms include or replace, and no other change in the film's vibrations or edges. To see whether the glass itself had relaxed, each of r²SCAN's forms was undone and relaxed, which can miss a gain. A form one hop away wasn't, and may include one. It's the end of a hop that was recorded, and others may end lower. In, Ga and Zn count as bonded to O, F or N within 2.65, 2.35 and 2.5 Å, and to Cl within 0.35 more. Two anions are bonded within 2.1 Å, or 2.3 with Cl. A metal's count of O leaves out an added O₂. Its bond to O is broken or made if it passes that length by 0.15 Å on both sides. Coordinates are in Å from the middle of the defect's anions, or from the O that has most of a lone hole, as are a form's distances to the chosen site and to other forms. The film's change leaves out any atom that is added or taken out, with its bonds.", "film's_making": "The film is modelled by 8 cubic, periodic and stoichiometric cells of 180 atoms, with no surface and no hydrogen of their own. A learned potential cooled each from a melt, at 10 K/ps from 1,900 to 700 K, at no pressure. r²SCAN relaxed the cells to zero pressure, though a cube keeps a shear stress of about 1 GPa, and aged them: it put a vacancy (neutral, and +2) or a proton at each O, or a hydride beside each metal atom, relaxed, undid that and relaxed again, and kept any form that was over 0.04 eV lower with no O–O or metal–metal bond. A wider search can still find lower ones. A sputtered or ALD film isn't made so, and its structure may differ.", "known_errors": "At 30 sites of ten such defects in three compositions, r²SCAN's search was repeated with up to twice the starts and other random shakes. Of their 55 forms, 51 kept their energy within 0.05 eV. The other four differed by 0.3 to 0.5 eV (20 to 35% of r²SCAN's mean gap), two each way, so a search can miss a lower form. In cells four times as large, relaxed again in r²SCAN at the lower cutoff and with no new search, 55 formation energies moved by 0.13 eV, and 39 levels by 0.12 (root mean squares; both about 9% of that gap). Those of charged added O, of two holes and of two trapped electrons moved by up to 0.5. One lone hole spread further there. At the same structures, 16 r²SCAN levels differed in VASP by 0.04 eV, and 47 formation energies by 0.08 (root mean squares; 3 and 6% of that gap). From each method's conduction edge, 27 two-electron levels of added O, and of N, F or Cl in an O's place, lay on average 0.60 eV higher in r²SCAN than in the RPA with G₀W₀'s edge, and 0.42 higher in HSE06 (20 and 14% of G₀W₀'s gap). DD-PBE0's and HISS's differed from the RPA's by 2 and 4% of it (root mean squares).", "lab_check": "No energy or level of this defect in an amorphous film was compared with a measurement, so those and their trends with composition are unchecked. We found no sound measured energy of a peroxide of In, Ga or Zn. In crystals, the enthalpies of making Li₂O₂, SrO₂ and BaO₂ from their metals' oxides and O₂ were compared with measured ones, at 298 K and with r²SCAN's harmonic modes. HSE06's were too high by 0.29 eV for each added O (a root mean square; 49% of their size), which misses our bar of 0.2 eV, DD-PBE0's by 49%, HISS's by 41% and r²SCAN's by 27%. HSE06's changes between metals were off by 17% of the measured changes, within our bar of 50%. In crystalline β-Ga₂O₃ a spin resonance is put down to a hole that traps itself on one O, though that is disputed. r²SCAN's search found none there, which is a miss. HSE06's direct relaxation was added after that, and so doesn't count, but traps one, with its level 0.14 eV (3% of the gap) over the valence edge. HSE06's gap of amorphous InGaZnO₄ is 21% under measured ones, and DD-PBE0's and HISS's are 8 to 9% over.", "cell": {"atoms": "In36 Ga36 O108", "side_Å": 13.16, "film's_density_g/cm³": 6.02}, "site": "cell 8, site 123, an O that was chosen for having the largest share of its cell's highest filled level in r²SCAN", "that_O_in_the_perfect_film": {"its_metals_(and_how_many_O_each_has)": "Ga at 1.88 Å (5 O), In at 2.06 Å (6 O), In at 2.08 Å (6 O)", "Bader_charge_e": -1.28, "electron's_potential_energy_over_the_mean_at_O_eV": 0.85, "atoms_within_3.5_Å_of_it_xyz": "O 0.00 0.00 0.00; Ga 1.63 -0.93 0.09; In -1.54 -1.19 -0.68; In 0.53 2.01 0.15; O 2.11 0.66 1.31; O 0.69 -2.59 -0.31; O 1.86 -0.74 -1.82; O -2.57 0.20 0.99; O 0.05 1.93 2.30; O -1.60 2.66 0.17; O 1.54 2.29 -1.68; O -2.60 0.48 -1.88; Ga -3.05 1.51 -0.41; O -0.99 -2.06 -2.58; In -1.95 1.85 2.24"}, "cell's_gap_eV": {"r²SCAN": 1.48, "HSE06": 2.55, "DD-PBE0": 3.5, "HISS": 3.57, "HSE06, relaxed": 2.63}, "calculated_static_permittivity_in_the_correction": 12.9, "charges": [{"charge": "+2", "starting_structures": "46", "it_is": "a peroxide ion", "bonds": ["O–O at 1.492 Å"], "its_anions": [{"atom": "O", "its_metals_(and_how_many_O_each_has)": "Ga at 1.90 Å (4 O), In at 2.42 Å (6 O)", "Bader_charge_e": -0.7}, {"atom": "O", "its_metals_(and_how_many_O_each_has)": "Ga at 2.05 Å (5 O), In at 2.29 Å (6 O), In at 2.36 Å (7 O)", "Bader_charge_e": -0.71}], "from_the_chosen_site_Å": 1.51, "film's_change": {"furthest_move": "O by 0.78 Å", "move_over_0.5_Å": "2 O", "bonds_made": "1 Ga–O"}, "atoms_within_3.5_Å_xyz": "O 0.43 -0.18 -0.58; O -0.43 0.18 0.58; Ga 0.86 -0.89 1.76; Ga 1.63 1.21 -1.05; O -0.19 -2.33 0.97; In -2.43 -1.07 0.50; In -0.24 2.31 1.40; In 0.16 -2.51 -1.20; O 0.75 2.67 -0.39; O 1.23 0.80 2.59; O -1.87 -1.90 -1.35; O 2.63 -1.09 1.21; O 1.51 1.10 -2.88", "its_own_atoms'_wavenumbers_cm⁻¹": [859, 579, 429, 348, 235, 173], "formation_energy_eV": {"r²SCAN": 3.0, "HSE06": 3.37, "DD-PBE0": 4.21, "HISS": 4.45, "HSE06, relaxed": 3.43}, "of_which_the_images'_correction_in_r²SCAN_eV": 0.47}, {"charge": "+1", "starting_structures": "11", "atoms_with_at_least_0.1_of_the_hole's_spin": [{"atom": "O", "its_metals_(and_how_many_O_each_has)": "Ga at 1.98 Å (6 O), In at 2.14 Å (7 O), In at 2.15 Å (6 O)", "Bader_charge_e": -0.96, "spin": 0.53}, {"atom": "O", "its_metals_(and_how_many_O_each_has)": "Ga at 1.83 Å (4 O), Ga at 2.00 Å (6 O), In at 2.25 Å (6 O)", "Bader_charge_e": -1.1, "spin": 0.37, "from_the_first_Å": 2.27}], "from_the_chosen_site_Å": 0.26, "film's_change": {"furthest_move": "O by 0.26 Å"}, "atoms_within_3.5_Å_xyz": "O 0.00 0.00 0.00; Ga 1.62 -1.03 0.51; In -1.65 -1.27 -0.47; In 0.49 2.06 0.39; O 1.63 -0.65 -1.45; O 2.04 0.60 1.55; O 0.58 -2.59 -0.04; O -2.46 0.14 1.20; O 1.49 2.34 -1.41; O -1.64 2.63 0.41; O 0.01 1.90 2.50; O -2.67 0.43 -1.64; Ga 2.43 0.88 -2.04; O -1.08 -2.09 -2.35; Ga -3.07 1.48 -0.17", "formation_energy_eV": {"r²SCAN": 1.34, "HSE06": 1.73, "DD-PBE0": 2.16, "HISS": 2.33, "HSE06, relaxed": 1.77}, "of_which_the_images'_correction_in_r²SCAN_eV": 0.12, "the_hole_as_it_relaxed_in_HSE06_directly,_with_that_method's_lengths_and_spins": {"atoms_with_at_least_0.1_of_the_hole's_spin": [{"atom": "O", "its_metals_(and_how_many_O_each_has)": "Ga at 1.99 Å (6 O), In at 2.15 Å (6 O), In at 2.15 Å (6 O)", "spin": 0.57}, {"atom": "O", "its_metals_(and_how_many_O_each_has)": "Ga at 1.82 Å (4 O), Ga at 1.99 Å (6 O), In at 2.27 Å (6 O)", "spin": 0.37, "from_the_first_Å": 2.23}], "from_the_chosen_site_Å": 0.28, "from_the_other_charges'_forms_Å": {"+2": 1.3}, "film's_change": {"furthest_move": "O by 0.28 Å"}, "formation_energy_eV": {"HSE06, relaxed": 1.77}}}], "between_the_charges'_forms_in_r²SCAN_Å": {"+2 and +1": 1.3}, "levels_from_the_conduction_edge_eV": {"(+2/0)": {"r²SCAN": -1.5, "HSE06": -1.69, "DD-PBE0": -2.11, "HISS": -2.23, "HSE06, relaxed": -1.72}, "(+2/+1)": {"r²SCAN": -1.66, "HSE06": -1.64, "DD-PBE0": -2.05, "HISS": -2.12, "HSE06, relaxed": -1.66}, "(+1/0)": {"r²SCAN": -1.34, "HSE06": -1.73, "DD-PBE0": -2.16, "HISS": -2.33, "HSE06, relaxed": -1.77}}, "those_levels_over_the_valence_edge_eV": {"(+2/0)": {"r²SCAN": -0.02, "HSE06": 0.87, "DD-PBE0": 1.4, "HISS": 1.34, "HSE06, relaxed": 0.91}, "(+2/+1)": {"r²SCAN": -0.18, "HSE06": 0.91, "DD-PBE0": 1.45, "HISS": 1.45, "HSE06, relaxed": 0.96}, "(+1/0)": {"r²SCAN": 0.14, "HSE06": 0.83, "DD-PBE0": 1.35, "HISS": 1.23, "HSE06, relaxed": 0.86}}, "correlation_energy_U,_the_second_electron's_level_less_the_first's_eV": {"r²SCAN": 0.32, "HSE06": -0.08, "DD-PBE0": -0.1, "HISS": -0.21, "HSE06, relaxed": -0.1}, "notes": ["In r²SCAN the level (+2/0) is under the valence edge, so that charge's holes would rather be in the band.", "In r²SCAN the level (+2/+1) is under the valence edge, so that charge's holes would rather be in the band."], "note_on_the_runs": "A run of rough relaxations has up to four, with the time of all and the steps of the longest.", "run_times": ["rough r²SCAN relaxations of a search, in our DFT code, 25 runs (180 atoms): 175 to 1,377 s each on 4 vCPUs (AMD EPYC, Intel Xeon).", "relaxations with a learned potential, and not DFT (180 atoms): 7 s on one shared H100.", "r²SCAN relaxation and single point, in our DFT code, 2 runs (180 atoms): 296 to 454 s each on 8 vCPUs (AMD EPYC, Intel Xeon).", "single points in HSE06, DD-PBE0, HISS, with the search for lower states, in our DFT code, 2 runs (180 atoms): 66 to 149 s each on one H100.", "HSE06 relaxation and single point, in our DFT code, 3 runs (180 atoms): 22 to 60 s each on one H100.", "r²SCAN force constants by finite differences, in our DFT code, 2 runs (180 atoms): 314 to 731 s each on 8 vCPUs (Intel Xeon).", "r²SCAN relaxation and single point, in our DFT code (180 atoms): 12 s on one H200.", "rough r²SCAN relaxations of a search, in our DFT code (180 atoms): 45 s on 8 vCPUs (AMD EPYC).", "single points in HSE06, DD-PBE0, HISS, with the search for lower states, in our DFT code (180 atoms): 46 s on one H200.", "HSE06 relaxation and single point, in our DFT code (180 atoms): 25 s on one H200.", "single points in r²SCAN, HSE06, DD-PBE0, HISS, with the search for lower states, in our DFT code (180 atoms): 130 s on one H200.", "single points in HSE06, with the search for lower states, in our DFT code (180 atoms): 44 s on one H200."]}